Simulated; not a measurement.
{"formula": "Zr2Pd2InBi", "space_group": "I-42d", "property": "quasiparticle band gap", "method": {"name": "G₀W₀ from r²SCAN with the DFT code's correction for the incomplete basis, without phonons or spin–orbit coupling, but for the values that name the coupling", "program": "The DFT code, with the basis correction from", "known_error": "In our tests on 13 compounds of Ru, Pd, Os, Ir or Pt, G₀W₀ from r²SCAN with the basis correction and the self-energy's diagonal alone missed 8 measured band gaps by 0.1 eV on average (by 13% in the median) and by 0.3 at worst, and was too wide in 5 and too narrow in 3. It lay from 0.12 eV below to 0.54 eV above the 5 measured optical gaps, which excitons can lower, and differed from them by 10% in the median. Spin–orbit coupling was included in those tests. In our tests on nine simple compounds of Tl, Pb or Bi, with an extrapolated basis, G₀W₀ from r²SCAN was 0.3 eV too wide on average with spin–orbit coupling."}, "notes": ["For the gap with spin–orbit coupling, each band edge is moved as the coupling moves it in r²SCAN.", "Coordinates of k are in the reciprocal axes of the conventional cell."], "caution": "Some of these results are doubtful; see the notes after them.", "values": {"band_gap_eV": 0.52, "gap_type": "direct, or nearly so", "valence_top_at": "Γ", "conduction_bottom_at": "Γ", "least_direct_gap_eV": 0.52, "numerical_error_eV": 0.25, "quasiparticle_weight_at_valence_top": 0.75, "quasiparticle_weight_at_conduction_bottom": 0.75, "gap_between_the_same_states_in_r²SCAN_eV": 0.5, "gap_between_the_same_states_with_bare_exchange_eV": 3.1, "band_gap_with_spin_orbit_eV": 0.5, "least_direct_gap_with_spin_orbit_eV": 0.5}, "structure": {"cell": {"a": 6.414, "c": 12.87}, "sites": [["Zr", "8c", 0, 0, 0.2447], ["Pd", "8d", 0.247, 0.25, 0.125], ["In", "4a", 0, 0, 0], ["Bi", "4b", 0, 0, 0.5]], "relaxed_in": "r²SCAN", "starting_structure": "a calculated one from the Open Quantum Materials Database"}, "ground_state": {"method": "r²SCAN", "program": "dft", "energy_above_hull_meV_per_atom": 0, "band_gap_eV": 0.5, "band_gap_with_spin_orbit_eV": 0.47, "magnetic_order": "none"}, "notes_on_the_results": {"notes": ["Other k-points, in another valley or along a flat band, lie so near an edge in energy that whether the gap is direct is too close to tell. Taken at face value, the conduction band is 0.02 eV higher at a point near k = (0.11, 0, 1) than at Γ.", "On 64 k-points, with the screening and the empty bands cut off at 100 eV, G₀W₀'s gap is an unconverged 0.67 eV between the final edge states. Extrapolating the mesh, from 32 and 64 points, changes that by 0.00 eV. The DFT code's own correction for the incomplete basis, taken from two further runs on that finer mesh, one without it and one with it and with the program's own choice of bands and screening cutoff, changes it by −0.15 eV. The numerical error is about ±0.25 eV, mostly from the basis. The basis's share of that error isn't measured for this crystal, but is taken as 40% of the correction, and at least 0.25 eV.", "The compact d levels of Pd converge very slowly with the basis in GW, so where they form a band edge, the gap rests on the DFT code's correction for that basis, and may be off by a few tenths of an eV. Its accuracy isn't established for Pd, where the error may be larger.", "With the coupling, r²SCAN's least direct gap is 0.47 eV. Its bands are taken not to be inverted, since the states on the gap's two sides don't exchange their weights on the elements.", "As is usual, this G₀W₀ takes only the self-energy's diagonal, and linearises the quasiparticle equation. The weights Z are from the runs without the basis correction.", "The DFT code gives the quasiparticle levels and their correction for the basis, and our own scripts extrapolate them in k-points and interpolate them onto a denser mesh of k-points."]}, "run_times": {"this_property": ["G₀W₀@r²SCAN quasiparticle energies with their ground state, 2 runs (12 atoms, 689 bands, 100 eV screening cutoff): 50 s (32 k-points) and 1.7 min (4×4×4 k-mesh) on 16 vCPUs (Intel Xeon).", "r²SCAN single point with band energies, 3 runs (12 atoms): from 15 s (5×5×5 k-mesh, bands at 1 k-point) to 25 s (5×5×5 k-mesh, bands at 8 k-points) on 4 vCPUs, summing to 55 s.", "G₀W₀@r²SCAN quasiparticle energies without the basis correction, with their ground state (12 atoms, 4×4×4 k-mesh, 689 bands, 100 eV screening cutoff): 11 min on 4 vCPUs (Intel Xeon).", "G₀W₀@r²SCAN quasiparticle energies with the basis correction, with their ground state (12 atoms, 4×4×4 k-mesh, 449 bands, 100 eV screening cutoff): 14 min on 4 vCPUs (Intel Xeon).", "r²SCAN+SOC single point with band energies, 2 runs (12 atoms, 75 k-points): 18 s (bands at 9 k-points) and 36 s (with a search for the band edges over many further k-points) on 16 vCPUs (Intel Xeon).", "Together these used 2.6 vCPU-hours."]}}